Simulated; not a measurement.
{"formula": "V3Fe", "space_group": "Fm-3m", "property": "core-level shift in X-ray photoemission", "of": {"line": "Fe 2p", "reference": "LaFePO, in space group 129"}, "method": {"name": "r²SCAN without spin–orbit coupling, with a core electron lifted to the Fermi level on one atom in a supercell of 32 atoms, and the valence electrons relaxed (ΔSCF). Our own script subtracts the reference crystal's result", "program": "VASP 6.6.1", "known_error": "Our only tests on magnets were ten lines of Fe, Co, Ni, NiO, Co₃Sn₂S₂, CuBi₂O₄ and VN (to which r²SCAN gives moments), of which divalent Cu's lay 1.5 eV below the measured one, and the others from 0.7 below to 0.4 above, while in ionic oxides without moments most lines were about 1 eV too high."}, "notes": ["A positive shift is a higher binding energy than the reference's. The initial-state part is from the level's depth in the ground state, and the screening part is positive where the hole is screened less well than in the reference. Satellites, vibrations and surfaces are left out.", "The level's depth is from the crystal's own cell, and the screening part from two runs of the supercell with the same settings, with the hole and without. There the hole's atom is a species of its own, and the others may have softer PAW files.", "The reference was calculated at its structure as relaxed in r²SCAN.", "The remaining notes are on the crystal's structure and ground state.", "r²SCAN puts the magnetic metals Cr, Fe and Co too low in energy beside many of their compounds, so one that has been made can seem unstable, most of all where that element is among its competing phases.", "r²SCAN can give a metal moments that are too large, or that the real one lacks, and can choose the wrong order."], "caution": "Some of these results are doubtful; see the notes after them.", "values": {"binding_energy_shift_eV": null, "counted_from": "the Fermi level", "reference_counted_from": "the Fermi level"}, "structure": {"cell": {"a": 5.861}, "sites": [["V", "4a", 0, 0, 0], ["V", "8c", 0.25, 0.25, 0.25], ["Fe", "4b", 0.5, 0.5, 0.5]], "relaxed_in": "r²SCAN", "starting_structure": "a calculated one from the Open Quantum Materials Database"}, "ground_state": {"method": "r²SCAN", "program": "our DFT code", "energy_above_hull_meV_per_atom": 23, "magnetic_order": "ferrimagnetic"}, "notes_on_the_results": {"notes": ["With the hole, its atom's moment went from 1.7 to −0.4 μB, which is more than an electron that screens it could do. The electrons have probably ended in another spin state, so these numbers aren't counted as this crystal's values.", "These are the figures that aren't counted. Fe: 707.44 eV, which is 0.64 higher than in LaFePO: +0.64 from the level's depth in the ground state, and −0.01 from the screening of the hole.", "The spins were started in the crystal's ferrimagnetic order. The reference, LaFePO, is calculated with no moments allowed, so any shift includes what the moments themselves do. The calculated moment on Fe, if it is real, would split the line into a multiplet. That is left out, since the level is averaged over both spins, so a spectrum's tallest peak may lie elsewhere.", "The remaining notes are on the crystal's structure and ground state.", "The crystal lies 23 meV per atom above another structure of this formula, one built by analogy with a form of Mn₃Fe, in space group P4/mmm.", "Another structure of this formula, one from the Materials Project in space group Pm-3n, lies 10 meV per atom below the crystal."]}, "run_times": {"this_property": ["VASP, r²SCAN ground state with its core levels, 2 runs: 2.3 min (4 atoms, 16×16×16 k-mesh, spin-polarised) and 13 min (8 atoms, 648 k-points) on 16 vCPUs (AMD EPYC).", "VASP, r²SCAN ΔSCF core-level binding energy from a ground state and a core-hole run, 2 runs: 13 min (32 atoms, 4×4×4 k-mesh, spin-polarised) and 51 min (64 atoms, 3×3×3 k-mesh) on 16 vCPUs.", "Together these used 21 vCPU-hours.", "Its runs, timed or not, include those on its reference."]}}